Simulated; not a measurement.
{"formula": "ZnO", "space_group": "R3m", "property": "dielectric response", "method": {"name": "r²SCAN perturbation theory, at 0 K", "program": "dft", "known_error": "In our tests against measurements, in r²SCAN, electronic permittivities of main-group and closed-shell compounds were typically 4% too high (65 crystals), and static ones under 20 were 4% off (85, mostly measured at room temperature)."}, "notes": ["In our tests on crystals that have gaps under 1.5 eV and no Pb or Bi, the electronic permittivity was up to 40% off.", "The indices and the reflectance, at normal incidence, hold well below the gap and above the vibrations, and the polarisability is by Clausius and Mossotti's relation. A single permittivity is a mean over directions, and the single index and the reflectance follow from the mean electronic permittivity. The principal indices are listed lowest first, and the birefringence is their spread.", "Tensors have x along a and y in the plane of a and b, and a Born tensor is that of the atom at its site's listed position, with a row for each direction of the field. An element's sites are numbered in the structure's order.", "The listed frequencies are harmonic, at Γ and transverse, with each degenerate set given once. Stability away from Γ wasn't calculated.", "The static permittivity is for a cell that keeps its shape, so it leaves out any part from a piezoelectric strain.", "The remaining notes are on the crystal's structure and ground state.", "The gap of an oxide of Zn, Cd, In or tetravalent Sn in r²SCAN is often half the real one."], "caution": "Some of these results are doubtful; see the notes after them.", "structure": {"cell": {"a": 3.226, "c": 31.421}, "sites": [["Zn", "3a", 0, 0, 0], ["Zn", "3a", 0, 0, 0.1666], ["Zn", "3a", 0, 0, 0.4167], ["Zn", "3a", 0, 0, 0.5832], ["O", "3a", 0, 0, 0.0629], ["O", "3a", 0, 0, 0.2294], ["O", "3a", 0, 0, 0.4795], ["O", "3a", 0, 0, 0.6461]], "relaxed_in": "r²SCAN", "starting_structure": "a calculated one from the Open Quantum Materials Database"}, "values": {"static_permittivity": 9.18, "electronic_permittivity": 4.44, "ionic_permittivity": 4.74, "refractive_index": 2.11, "principal_refractive_indices": [2.105, 2.105, 2.112], "birefringence": 0.007, "reflectance_below_the_gap": 0.127, "electronic_polarisability_Å3_per_formula_unit": 3.01, "static_permittivity_tensor": [[9.06, 0, 0], [0, 9.06, 0], [0, 0, 9.43]], "electronic_permittivity_tensor": [[4.43, 0, 0], [0, 4.43, 0], [0, 0, 4.46]], "born_charges_e": [{"site": "Zn1", "mean": 2.11, "tensor": [[2.12, 0, 0], [0, 2.12, 0], [0, 0, 2.11]]}, {"site": "Zn2", "mean": 2.1, "tensor": [[2.09, 0, 0], [0, 2.09, 0], [0, 0, 2.14]]}, {"site": "Zn3", "mean": 2.11, "tensor": [[2.11, 0, 0], [0, 2.11, 0], [0, 0, 2.1]]}, {"site": "Zn4", "mean": 2.11, "tensor": [[2.09, 0, 0], [0, 2.09, 0], [0, 0, 2.15]]}, {"site": "O1", "mean": -2.11, "tensor": [[-2.1, 0, 0], [0, -2.1, 0], [0, 0, -2.14]]}, {"site": "O2", "mean": -2.1}, {"site": "O3", "mean": -2.11, "tensor": [[-2.09, 0, 0], [0, -2.09, 0], [0, 0, -2.15]]}, {"site": "O4", "mean": -2.11, "tensor": [[-2.11, 0, 0], [0, -2.11, 0], [0, 0, -2.1]]}], "infrared_active_frequencies_cm-1": [67, 67, 187, 187, 262, 384, 394, 412, 412, 429, 549, 557, 557], "permittivity_that_each_adds": [0.0, 0.0, 0.0, 0.0, 0.0, 1.65, 3.06, 0.0, 0.02, 0.0, 0.0, 0.0, 0.0], "other_optical_frequencies_cm-1": [89], "highest_polar_longitudinal_frequency_cm-1": 563}, "measured": ["Measured on ZnO (wurtzite, P63mc): electronic permittivity 3.7 (298 K).", "Measured on ZnO (wurtzite, P63mc): electronic permittivity 3.75.", "Measured on ZnO (2H, P63mc): electronic permittivity 3.72.", "Measured on ZnO (P63mc): highest zone-centre phonon 551.7 cm⁻¹ (single crystal, 10 K, inelastic neutron scattering).", "Measured on ZnO (P63mc): refractive index 2.1 (at 525 nm, approximate, for 500-550 nm).", "Measured on ZnO (P63mc): refractive index 2 (visible).", "Measured on ZnO (P63mc): refractive index 2.029 (at 589 nm).", "Measured on ZnO (hexagonal, P63mc): size of the birefringence 0.016 (at 589 nm).", "Measured on ZnO (zincite, P63mc): size of the birefringence 0.016 (at 589 nm, uniaxial positive).", "Measured on ZnO (P63mc): static permittivity 8.5 (300 K).", "Measured on ZnO (P63mc): static permittivity 9 (300 K, bulk material).", "Measured on ZnO (wurtzite, P63mc): static permittivity 8.5 (averaged).", "Measured on ZnO (wurtzite, P63mc): zone-centre LO phonon 583 cm⁻¹ (E1, bulk sample, Raman spectroscopy).", "Measured on ZnO (wurtzite, P63mc): zone-centre LO phonon 583 cm⁻¹ (E1, bulk, Raman).", "Measured on ZnO (wurtzite, P63mc): zone-centre LO phonon 574 cm⁻¹ (A1, bulk, Raman)."], "ground_state": {"method": "r²SCAN", "program": "dft", "energy_above_hull_meV_per_atom": 0, "magnetic_order": "none"}, "notes_on_the_results": {"notes": ["The k-mesh may be coarse for the vibrations. It wasn't refined further, since a small error in their forces would change the static permittivity by under 4%.", "The least direct gap is only 1.18 eV in r²SCAN, whose gaps are usually too narrow, so the electronic permittivity and the figures that grow with it may be too large. In our tests r²SCAN's ε∞ was 7% above measurement in GaAs, but 29% in Cu₂O, whose band edge has d states.", "Of the 4.74 that the ions add to the mean permittivity, 3.06 comes from the vibration at 394 cm⁻¹ (kinetic energy 80% O and 20% Zn) and 1.65 from that at 384 cm⁻¹ (80% O and 20% Zn). The polar vibrations' mean frequency, weighted by what each adds and taken over inverse squares, is 390 cm⁻¹.", "The lowest optical vibration's kinetic energy is 84% Zn and 16% O, and the highest one's 89% O and 11% Zn."]}, "run_times": {"this_property": ["r²SCAN DFPT Γ-point phonons, permittivity and Born charges with their ground state (8 atoms, 256 k-points, 1,024-point k-mesh for the density and further k-points of its own for the field's response): 52 s on 16 vCPUs (AMD EPYC)."]}}